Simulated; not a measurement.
{"formula": "C6H12N2NiO6", "space_group": "P2_1", "property": "surface energy and band edges", "of": {"face": "(1 0 0)", "termination": "H (out of CH2), with half a plane of H at 0.47 Å, OH (out of COH) at 0.58 Å, C (out of COH) at 0.84 Å, half a plane of H at 0.99 Å, CH (out of CH2) at 1.43 Å, C at 1.56 Å, H at 1.72 Å and N at 1.81 Å beneath it as cut"}, "method": {"name": "r²SCAN+U+rVV10 (U = 2.4 eV on Ni) on a slab, with HSE06 for the band edges that are marked so", "program": "dft", "known_error": "Magnets with a gap are untested, and on ten faces of other crystals ionisation energies were on average 0.8 eV too low in r²SCAN and 0.4 eV off in HSE06, and up to 1.7 and 1.1 too low. No slab in those tests had a U."}, "notes": ["The slab was started in the crystal's magnetic order, and no other was tried at the face.", "Layers, chains or molecules can stay where the learned potential left them, with forces under the limit, so the outer atoms' moves are unsure.", "The moments are sizes, for each element's outermost atoms, however deep those lie. Each is within a sphere whose radius is about 0.4 of its atom's shortest bond, so a change in that bond at the face changes the value by that alone.", "The cut isn't flat, but goes round some atoms.", "The cut breaks only hydrogen bonds, 5.0 H···O (2.02 to 2.09 Å) per nm², for the two new faces together.", "With a U, the d or f electrons at a face may have several states, and no other was sought.", "The slab is bare and stoichiometric. A learned potential (PET-OMat) chose its cut and starting positions, from which r²SCAN+U+rVV10 relaxed it, with its middle held. A reconstruction may have been missed.", "The remaining notes are on the crystal's structure and ground state.", "In our tests on oxides of divalent Mn or Ni, the gap in r²SCAN with a U was mostly too narrow, by up to 1.8 eV.", "r²SCAN+U+rVV10 can choose the wrong magnetic order, or give one to a crystal that really has none."], "caution": "The crystal's structure or ground state is in some doubt; see the notes after the results.", "values": {"surface_energy_J_per_m2": 0.22, "ionisation_energy_eV": 5.45, "electron_affinity_eV": 2.45, "ionisation_energy_hse06_eV": 6.19, "electron_affinity_hse06_eV": 1.93, "gap_at_face_eV": 3.0, "tensile_surface_stress_averaged_over_directions_N_per_m": 0.1, "outer_atoms_move_out_from_slab_middle_A": {"H": -0.03}, "moment_within_spheres_of_topmost_atoms_μB": {"Ni": 1.66}, "their_moment_within_spheres_in_the_crystal_μB": {"Ni": 1.66}}, "structure": {"cell": {"a": 5.623, "b": 8.124, "c": 9.776, "beta": 91.33}, "sites": [["N", "2a", 0.0401, 0, 0.3734], ["N", "2a", 0.3028, 0.0322, 0.0816], ["H", "2a", 0.0743, 0.1166, 0.69], ["H", "2a", 0.1044, 0.8821, 0.3757], ["H", "2a", 0.0879, 0.3955, 0.3713], ["H", "2a", 0.1555, 0.0724, 0.4291], ["H", "2a", 0.2378, 0.9368, 0.023], ["H", "2a", 0.2881, 0.3862, 0.5948], ["H", "2a", 0.3194, 0.904, 0.7673], ["H", "2a", 0.3644, 0.5009, 0.372], ["H", "2a", 0.3746, 0.52, 0.122], ["H", "2a", 0.4485, 0.9896, 0.1343], ["H", "2a", 0.4576, 0.7051, 0.2041], ["H", "2a", 0.4825, 0.7362, 0.9542], ["Ni", "2a", -0.0013, 0.0919, 0.1816], ["C", "2a", 0.1835, 0.5044, 0.4094], ["C", "2a", 0.1699, 0.2827, 0.9632], ["C", "2a", 0.1962, 0.4998, 0.5644], ["C", "2a", 0.3488, 0.6421, 0.6207], ["C", "2a", 0.3786, 0.1663, 0.9915], ["C", "2a", 0.4758, 0.103, 0.8571], ["O", "2a", 0.0221, 0.7574, 0.9757], ["O", "2a", 0.0655, 0.6503, 0.365], ["O", "2a", 0.2055, 0.3995, 0.8816], ["O", "2a", 0.2815, 0.704, 0.7358], ["O", "2a", 0.2887, 0.022, 0.7846], ["O", "2a", 0.474, 0.1877, 0.44]], "relaxed_in": "r²SCAN+U+rVV10 (U = 2.4 eV on Ni)", "starting_structure": "a measured one from the Crystallography Open Database", "slab": {"atoms": 162, "thickness_A": 16.9, "surface_cell": {"a": 8.12, "b": 9.78, "gamma": 90.0}}}, "ground_state": {"method": "r²SCAN+U+rVV10", "program": "dft", "energy_above_hull_meV_per_atom": 141, "magnetic_order": "ferromagnetic", "kind_of_order_is_decided_in_this_method": false}, "notes_on_the_results": {"notes": ["The remaining notes are on the crystal's structure and ground state.", "The magnetic order is undecided, since the lowest states are too close to rank with confidence."]}, "run_times": {"this_property": ["The learned potential PET-OMat, first guess at the structure, which DFT may not use (54 atoms): 14 s on 4 vCPUs (AMD EPYC).", "The learned potential PET-OMat, screening and relaxations of candidate slabs, 6 runs: from 5 s (at most 96 atoms) to 13 min (at most 200 atoms, 12 faces) on 16 vCPUs, summing to 26 min.", "r²SCAN+U+rVV10 relaxation in a fixed cell, 6 runs (spin-polarised, cell with vacuum): from 95 s (108 atoms, 4 k-points, 9 steps) to 9.0 min (162 atoms, 4 k-points, 14 steps) on 16 vCPUs (Intel Xeon), summing to 30 min.", "r²SCAN+U+rVV10 single point, 12 runs (spin-polarised): from 27 s (54 atoms, 30 k-points) to 5.6 min (270 atoms, 6 k-points, cell with vacuum) on 16 vCPUs (Intel Xeon), summing to 23 min.", "r²SCAN+U+rVV10 single point with band energies, 5 runs (spin-polarised): from 20 s (54 atoms, 24 k-points, bands at 1 k-point) to 14 min (162 atoms, 9 k-points, bands at 14 k-points, cell with vacuum) on 16 vCPUs, summing to 27 min.", "HSE06 single point with band energies (54 atoms, 18 k-points, bands at 1 k-point, spin-polarised): 2.2 min on 16 vCPUs (Intel Xeon).", "HSE06 single point, 3 runs (spin-polarised, cell with vacuum): from 2.2 min (108 atoms, 6 k-points) to 8.6 min (162 atoms, 4 k-points) on 16 vCPUs, summing to 19 min.", "Together these used 34 vCPU-hours.", "These runs were for 3 cuts of its faces together."]}}